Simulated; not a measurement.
{"formula": "Na2CeTbSe4", "space_group": "P2/m", "property": "magnetic ground state among collinear orders", "method": {"name": "r²SCAN+rVV10", "program": "our DFT code", "known_error": "On compounds of Ce, Yb and the actinides in our tests, it told rightly whether a magnet has a net moment or is an antiferromagnet in 29 of 41, and gave moments to 30 of 43 that have no magnetic order. Its competing phases and elements may have used any of our builds. Put on one zero, their energies agreed within 0.13 meV per atom in nine of ten, but about one magnetic run in fifty ended in another state."}, "notes": ["The moments are spins alone, and a site's is that within a sphere whose radius is about 0.4 of its atom's shortest bond.", "Tb is calculated as trivalent, with its 4f electrons held in the core, so their moment and levels are left out. Its PAW file is pslibrary's, regenerated with an added f projector that was set by agreement with VASP.", "r²SCAN leaves the 4f electron of trivalent Ce at the Fermi level, which can make an insulator a metal. A partly filled 4f shell has several states in r²SCAN, and a calculation can end in one that is up to 0.1 eV per atom above the lowest.", "Beside the open 4f shell of trivalent Ce, Eu or Yb, the gap in r²SCAN+rVV10 usually opens at the 4f levels, and was 4 to 8 times too narrow in our tests on five oxides.", "The moment on Ce is the spin alone, without the orbital moment, which opposes the spin and is usually larger."], "caution": "Some of these results are doubtful; see the notes after them.", "structure": {"cell": {"a": 7.298, "b": 4.208, "c": 7.274, "beta": 109.49}, "sites": [["Na", "1a", 0, 0, 0], ["Na", "1e", 0.5, 0.5, 0], ["Ce", "1f", 0, 0.5, 0.5], ["Tb", "1g", 0.5, 0, 0.5], ["Se", "2m", 0.2545, 0, 0.7388], ["Se", "2n", 0.2625, 0.5, 0.265]], "relaxed_in": "r²SCAN+rVV10", "starting_structure": "a calculated one from the Alexandria database"}, "values": {"magnetic_order_without_the_4f_moments_of_Tb": "ferromagnetic", "kind_of_order_is_decided_in_this_method": false, "net_moment_without_the_4f_moments_of_Tb_μB_per_formula_unit": 1.0, "magnetisation_without_the_4f_moments_of_Tb_T": 0.055, "site_moments_without_the_4f_moments_of_Tb_μB": {"Ce": 1.01}, "list_of_orders": [{"order": "spins opposed in none of the Ce–Ce pairs at 4.21 Å, all at 7.27 Å and none at 7.30 Å", "energy_meV_per_magnetic_atom": -0.4}, {"order": "spins opposed in all of the Ce–Ce pairs at 4.21 Å, none at 7.27 Å and none at 7.30 Å", "energy_meV_per_magnetic_atom": -0.3}, {"order": "spins opposed in all of the Ce–Ce pairs at 4.21 Å, all at 7.27 Å and none at 7.30 Å", "energy_meV_per_magnetic_atom": -0.2}, {"order": "spins opposed in half of the Ce–Ce pairs at 4.21 Å, all at 7.27 Å and none at 7.30 Å", "energy_meV_per_magnetic_atom": -0.2}, {"order": "parallel spins", "energy_meV_per_magnetic_atom": 0}]}, "ground_state": {"method": "r²SCAN+rVV10", "program": "our DFT code", "energy_above_hull_meV_per_atom": 5}, "notes_on_the_results": {"notes": ["By their coarse meshes of k-points, the list's energies can be several meV off.", "The magnetic order is undecided, since the lowest states are too close to rank with confidence. One of them has opposed spins and no net moment, and the values are for another.", "This is the lowest state found from 13 collinear starts. The list's distances and energies, per Ce, are from rougher runs with fewer k-points, on the structure relaxed from parallel spins. With the full k-points, and relaxed only where that promised a gain, the best other state lies within 0.1 meV per Ce of it. In the rougher runs, an opposed order at −0.3 meV per Ce has a gap in r²SCAN+rVV10 that is 0.08 eV wider than parallel spins'. The list leaves out further states, from −0.1 up."]}}